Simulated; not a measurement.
{"series": "Permittivity and gap: anatase TiO₂ with n times 1 Sc for Ti and 1 P for Ti, in the lowest arrangement found, stress-free", "what_changes": "the share", "about": "These values are gathered from the members' own records, and the series may have further members that aren't given here. A pair of members is compared in the methods that have both. The methods disagree on it if two put it in opposite orders, each by more than any stated margin, and it's otherwise too close to tell if one is within that margin. Signs are counted likewise. A percentage is null where the mean size is within the margin. Agreement between methods doesn't show that they're right.", "quantities": [{"quantity": "1000 over the mean static permittivity", "methods_and_checks": [{"for": ["n = 0"], "about": "DFT in VASP at 0 K, in small ordered cells, from structures that the learned potential PET-MAD proposed. Each functional has its own relaxations. A ferroelectric cell's permittivity is that of one frozen domain. So a dopant or strain that makes it more polar can lower it here, and yet raise it at room temperature, by bringing the Curie point nearer. No such permittivity has a check against measurements. Of the checks against measurements that bear on such cells, r²SCAN+rVV10 passed 1 and missed 2, as the members' records say."}, {"for": ["n = 1 in 16 formula units, Ti₁₄ScPO₃₂", "n = 1 in 8 formula units, Ti₆ScPO₁₆"], "about": "DFT in VASP at 0 K, in small ordered cells, from structures that the learned potential PET-MAD proposed. Each functional has its own relaxations. A ferroelectric cell's permittivity is that of one frozen domain. So a dopant or strain that makes it more polar can lower it here, and yet raise it at room temperature, by bringing the Curie point nearer. No such permittivity has a check against measurements. Of the checks against measurements that bear on such cells, r²SCAN+rVV10 passed 1 and missed 3, as the members' records say. It missed the check of changes with doping and alloying. A doped cell is one arrangement in one shape of cell, either of which can decide the sign of a change."}], "members": [{"member": "n = 0", "r²SCAN+rVV10": 21.0, "PBEsol": 19.3}, {"member": "n = 1 in 16 formula units, Ti₁₄ScPO₃₂", "note": "As the cell repeats, its added Sc and P atoms form endless rows of sites under 4 Å apart, with the arrangement that is lowest in r²SCAN+rVV10 and PBEsol. By formal charges, its ions' shifts give a polarisation in µC/cm² of 8.6 in r²SCAN+rVV10, 8.4 in PBEsol and 2.4 in the LDA. The anatase cell ends in another form in the LDA than in r²SCAN+rVV10 and PBEsol, so their values are for different structures, in which some distances differ by about 2.2 Å or more, even at one volume. Its own record lists a doubt.", "r²SCAN+rVV10": 18.5, "PBEsol": 15.3}, {"member": "n = 1 in 8 formula units, Ti₆ScPO₁₆", "note": "As the cell repeats, its added Sc and P atoms form endless sheets of sites under 4 Å apart. By formal charges, its ions' shifts give a polarisation in µC/cm² of 13.3 in r²SCAN+rVV10, 13.1 in PBEsol and 13.9 in the LDA. Its own record lists a doubt.", "r²SCAN+rVV10": 33.9, "PBEsol": 32.0}], "agreement": {"margin": 0.5, "all methods": {"on_each_member's_sign": {"agree": 3, "disagree": 0}, "on_each_pair's_order": {"agree": 3, "disagree": 0}}, "PBEsol against r²SCAN+rVV10": {"on_each_member's_sign": {"agree": 3, "disagree": 0}, "on_each_pair's_order": {"agree": 3, "disagree": 0}, "mean_difference": -2.27, "mean_absolute_difference_as_percent_of_the_mean_size": 9.3, "mean_absolute_difference_in_changes_between_members_as_percent_of_their_mean_size": 9.7}}}, {"quantity": "the permittivity between fields of ±1 MV/cm along the most polarisable axis", "methods_and_checks": [{"for": ["n = 0"], "about": "DFT in VASP at 0 K, in small ordered cells, from structures that the learned potential PET-MAD proposed. Each functional has its own relaxations. Of the checks against measurements that bear on such cells, r²SCAN+rVV10 passed none and missed 1, as the members' records say."}, {"for": ["n = 1 in 16 formula units, Ti₁₄ScPO₃₂", "n = 1 in 8 formula units, Ti₆ScPO₁₆"], "about": "DFT in VASP at 0 K, in small ordered cells, from structures that the learned potential PET-MAD proposed. Each functional has its own relaxations. Of the checks against measurements that bear on such cells, r²SCAN+rVV10 passed none and missed 1, as the members' records say. A doped cell is one arrangement in one shape of cell, either of which can decide the sign of a change."}], "members": [{"member": "n = 0", "r²SCAN+rVV10": 57.3, "PBEsol": 62.6}, {"member": "n = 1 in 16 formula units, Ti₁₄ScPO₃₂", "note": "As the cell repeats, its added Sc and P atoms form endless rows of sites under 4 Å apart, with the arrangement that is lowest in r²SCAN+rVV10 and PBEsol. The anatase cell ends in another form in the LDA than in r²SCAN+rVV10 and PBEsol, so their values are for different structures, in which some distances differ by about 2.2 Å or more, even at one volume. Its own record lists a doubt.", "r²SCAN+rVV10": 61.7, "PBEsol": 68.3}, {"member": "n = 1 in 8 formula units, Ti₆ScPO₁₆", "note": "As the cell repeats, its added Sc and P atoms form endless sheets of sites under 4 Å apart. Its own record lists a doubt.", "r²SCAN+rVV10": 36.8, "PBEsol": 39.1}], "agreement": {"margin": 1.9, "all methods": {"on_each_member's_sign": {"agree": 3, "disagree": 0}, "on_each_pair's_order": {"agree": 3, "disagree": 0}}, "PBEsol against r²SCAN+rVV10": {"on_each_member's_sign": {"agree": 3, "disagree": 0}, "on_each_pair's_order": {"agree": 3, "disagree": 0}, "mean_difference": 4.73, "mean_absolute_difference_as_percent_of_the_mean_size": 9.1, "mean_absolute_difference_in_changes_between_members_as_percent_of_their_mean_size": 17.3}}}, {"quantity": "the gap, in eV", "methods_and_checks": [{"for": ["n = 0"], "about": "DFT in VASP at 0 K, in small ordered cells, from structures that the learned potential PET-MAD proposed. Each functional has its own relaxations, but for the hybrids and any G₀W₀, which are on the r²SCAN+rVV10 structures. Of the checks against measurements that bear on such cells, HSE06 passed 1 and missed none, as the members' records say."}, {"for": ["n = 1 in 16 formula units, Ti₁₄ScPO₃₂", "n = 1 in 8 formula units, Ti₆ScPO₁₆"], "about": "DFT in VASP at 0 K, in small ordered cells, from structures that the learned potential PET-MAD proposed. Each functional has its own relaxations, but for the hybrids and any G₀W₀, which are on the r²SCAN+rVV10 structures. Of the checks against measurements that bear on such cells, HSE06 passed 1 and missed none, as the members' records say. A doped cell is one arrangement in one shape of cell, either of which can decide the sign of a change."}], "members": [{"member": "n = 0", "r²SCAN+rVV10": 2.55, "PBEsol": 2.14, "HSE06": 3.69, "dielectric-dependent hybrid": 3.5, "G₀W₀": 3.91}, {"member": "n = 1 in 16 formula units, Ti₁₄ScPO₃₂", "note": "As the cell repeats, its added Sc and P atoms form endless rows of sites under 4 Å apart, with the arrangement that is lowest in r²SCAN+rVV10 and PBEsol. The anatase cell ends in another form in the LDA than in r²SCAN+rVV10 and PBEsol, so their values are for different structures, in which some distances differ by about 2.2 Å or more, even at one volume. Its own record lists a doubt.", "r²SCAN+rVV10": 2.52, "PBEsol": 2.13, "HSE06": 3.66, "dielectric-dependent hybrid": 3.6}, {"member": "n = 1 in 8 formula units, Ti₆ScPO₁₆", "note": "As the cell repeats, its added Sc and P atoms form endless sheets of sites under 4 Å apart. Its own record lists a doubt.", "r²SCAN+rVV10": 2.82, "PBEsol": 2.39, "HSE06": 3.97, "dielectric-dependent hybrid": 3.99}], "agreement": {"margin": 0.02, "all methods": {"on_each_member's_sign": {"agree": 3, "disagree": 0}, "on_each_pair's_order": {"agree": 2, "disagree": 1}}, "PBEsol against r²SCAN+rVV10": {"on_each_member's_sign": {"agree": 3, "disagree": 0}, "on_each_pair's_order": {"agree": 2, "disagree": 0, "too_close_to_tell": 1}, "mean_difference": -0.41, "mean_absolute_difference_as_percent_of_the_mean_size": 15.6, "mean_absolute_difference_in_changes_between_members_as_percent_of_their_mean_size": 13.3}, "HSE06 against r²SCAN+rVV10": {"on_each_member's_sign": {"agree": 3, "disagree": 0}, "on_each_pair's_order": {"agree": 3, "disagree": 0}, "mean_difference": 1.14, "mean_absolute_difference_as_percent_of_the_mean_size": 43.5, "mean_absolute_difference_in_changes_between_members_as_percent_of_their_mean_size": 3.3}, "dielectric-dependent hybrid against r²SCAN+rVV10": {"on_each_member's_sign": {"agree": 3, "disagree": 0}, "on_each_pair's_order": {"agree": 2, "disagree": 1}, "mean_difference": 1.07, "mean_absolute_difference_as_percent_of_the_mean_size": 40.6, "mean_absolute_difference_in_changes_between_members_as_percent_of_their_mean_size": 73.3}}}]}